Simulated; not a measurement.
{"formula": "C10H7Br2NO3S", "space_group": "P-1", "property": "Bader charges", "method": {"name": "r²SCAN+rVV10, with Bader's analysis of the density", "program": "our DFT code", "known_error": "In our tests on over 100 crystals, our DFT code's and VASP's mean charges of an element differed by 0.01 e in the median, and by about 0.3 e at most, in perchlorates, where our DFT code's match a calculation with all the electrons."}, "notes": ["Sites are numbered by element in the order of the structure's list, and are given only where an element's atoms differ by 0.05 e or more.", "A Bader charge is not an oxidation state: in a salt it's usually smaller, and in an alloy it also counts how the atoms share the space.", "Our own script averages the atoms' charges, and gives any maximum of the density on a bond between two like atoms of a non-metal or metalloid to those atoms.", "The remaining notes are on the crystal's structure and ground state.", "In a crystal of molecules, the gap in r²SCAN+rVV10 was typically 35 to 45% narrower than by G₀W₀ in our tests."], "structure": {"cell": {"a": 4.724, "b": 7.22, "c": 18.086, "alpha": 88.13, "beta": 89.3, "gamma": 72.58}, "sites": [["C", "2i", 0.0149, 0.4218, 0.3161], ["C", "2i", 0.0972, 0.72, 0.707], ["C", "2i", 0.1511, 0.7951, 0.7777], ["C", "2i", 0.1612, 0.2517, 1.0035], ["C", "2i", 0.1964, 0.7373, 0.5811], ["C", "2i", 0.2165, 0.8103, 0.649], ["C", "2i", 0.2377, 0.0818, 0.8831], ["C", "2i", 0.3079, 0.2376, 0.9277], ["C", "2i", 0.3431, 0.9528, 0.6803], ["C", "2i", 0.396, 0.0504, 0.8103], ["H", "2i", -0.0005, 0.1138, 0.8732], ["H", "2i", 0.0807, 0.6984, 0.0006], ["H", "2i", 0.2206, 0.1106, 0.0327], ["H", "2i", 0.2255, 0.3527, 0.0385], ["H", "2i", 0.2355, 0.3775, 0.8974], ["H", "2i", 0.2998, 0.942, 0.9137], ["H", "2i", 0.4516, 0.7972, 0.0663], ["O", "2i", 0.0975, 0.7465, 0.8394], ["O", "2i", 0.4057, 0.8826, 0.2071], ["O", "2i", 0.4522, 0.0653, 0.6493], ["N", "2i", 0.3023, 0.9358, 0.759], ["S", "2i", 0.0274, 0.556, 0.5895], ["Br", "2i", 0.1852, 0.5853, 0.263], ["Br", "2i", 0.3324, 0.8003, 0.4899]], "relaxed_in": "r²SCAN+rVV10", "starting_structure": "a measured one from the Crystallography Open Database"}, "values": {"mean_charges_e": {"C": 0.4, "H": 0.03, "O": -1.19, "N": -1.21, "S": 0.4, "Br": 0.1}, "charges_of_unlike_sites_e": {"C1": -0.25, "C2": 0.05, "C3": 1.48, "C4": 0.0, "C5": -0.24, "C6": 0.04, "C7": -0.01, "C8": 0.04, "C9": 1.46, "C10": 1.43, "H1": 0.07, "H2": 0.0, "H3": 0.0, "H4": 0.02, "H5": 0.03, "H6": 0.08, "H7": -0.01}, "mean_basin_volumes_Å3": {"C": 8.3, "H": 6.7, "O": 17.9, "N": 11.6, "S": 23.4, "Br": 33.6}}, "ground_state": {"method": "r²SCAN+rVV10", "program": "our DFT code", "energy_above_hull_meV_per_atom": 297, "magnetic_order": "none"}, "notes_on_the_results": {"notes": ["The basins leave out 3% of the cell, where the density is under 0.001 electrons per bohr³.", "The remaining notes are on the crystal's structure and ground state.", "Its volume ends 7% smaller than in the measured structure from which it began. The calculation leaves out thermal and zero-point expansion."]}, "run_times": {"this_property": ["Our DFT code, r²SCAN+rVV10 single point with Bader charges (48 atoms, 70 k-points): 41 s on 16 vCPUs (AMD EPYC)."]}}